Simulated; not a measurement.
{"formula": "Fe6OF11", "space_group": "Cm", "property": "relaxed structure and formation energy", "method": {"name": "r²SCAN+U (U = 2.5 eV on Fe)", "program": "dft", "known_error": "On oxides and halides with a U in our tests, it missed measured formation enthalpies by 0.03 eV per atom and volumes by 1% on average. Its competing phases and elements may have used any of our builds. Put on one zero, their energies agreed within 0.13 meV per atom in nine of ten, but about one magnetic run in fifty ended in another state."}, "notes": ["A learned potential took the relaxation's first steps, and DFT finished it. No distortion of lower symmetry was looked for, except any that an order of spins or orbitals brings, so the crystal may be unstable against one.", "The hull is built from a list of measured and predicted phases of these elements, in the same method. Most of those were relaxed by a learned potential and then loosely by DFT, which in a few left the potential's cell as it was.", "The energies of the metals with a U, and of O₂, F₂ and Cl₂, each have a shift that is fitted to measured formation enthalpies.", "In our tests on fluorides of Cr and Co, the method favoured the metal's higher valence by about 0.2 eV per metal atom, which bears on the energy above the hull.", "A label such as Fe1 counts that element's sites, in the structure's order.", "The formation energy is relative to Fe's fitted energy, O₂'s fitted energy and F₂'s fitted energy.", "In our tests on five chlorides and bromides, the gap in r²SCAN with a U was up to 1.5 eV too narrow. We have tested no fluoride, whose gap may be several eV too narrow.", "r²SCAN+U can choose the wrong magnetic order, or give one to a crystal that really has none.", "With a U, an order of the d orbitals can distort a crystal far more than it really does."], "caution": "Some of these results are doubtful; see the notes after them.", "values": {"formation_energy_eV_per_atom": -2.446, "energy_above_hull_meV_per_atom": 21, "band_gap_eV": 1.36, "density_g_per_cm3": 4.3, "volume_Å3_per_atom": 12.03, "magnetic_order": "antiferromagnetic", "kind_of_order_is_decided_in_this_method": true, "net_moment_μB_per_formula_unit": 0.0, "dimensions_of_bonding": 3, "is_polar": true, "nearest_neighbours_Å": {"Fe–O": 1.81, "Fe–F": 1.98}, "neighbours": {"Fe1, Fe2 and Fe6": "6 F at 1.99 to 2.15 Å [FeF₆ octahedron, angles 74 to 106°]", "Fe3 and Fe4": "1 O at 1.81 to 1.91 Å and 5 F at 1.98 to 2.18 Å [FeOF₅ octahedron, uneven bonds, angles 76 to 105°]", "Fe5": "5 F at 2.01 to 2.30 Å and 1 O at 2.04 Å [FeF₅O octahedron, uneven bonds, angles 75 to 109°]", "O": "3 Fe (1 at 1.81, 1 at 1.91 and 1 at 2.04 Å)", "F1, F2, F3, F4, F6, F7 and F8": "3 Fe at 1.98 to 2.18 Å", "F5": "3 Fe (1 at 2.02, 1 at 2.05 and 1 at 2.30 Å, the nearest two 142° apart)"}, "shortest_distances_of_other_pairs_Å": {"Fe–Fe": 3.07}, "lowest_mixture_of_other_formulas": [{"formula": "FeF2", "space_group": "P4_2/mnm", "share_of_atoms": 0.833, "formation_energy_eV_per_atom": -2.537, "structure_is_from": "the Materials Project"}, {"formula": "Fe2O3", "space_group": "R-3c", "share_of_atoms": 0.093, "formation_energy_eV_per_atom": -1.703, "structure_is_from": "the Materials Project"}, {"formula": "FeF3", "space_group": "R-3c", "share_of_atoms": 0.074, "formation_energy_eV_per_atom": -2.638, "structure_is_from": "the Materials Project"}], "energy_above_that_mixture_meV_per_atom": 21}, "structure": {"cell": {"a": 6.608, "b": 6.691, "c": 9.795, "beta": 90.44}, "sites": [["Fe", "2a", 0, 0, 0], ["Fe", "2a", 0.0003, 0, 0.6649], ["Fe", "2a", 0.0292, 0, 0.331], ["Fe", "2a", 0.4908, 0, 0.179], ["Fe", "2a", 0.4935, 0, 0.4926], ["Fe", "2a", 0.5043, 0, 0.8347], ["O", "2a", 0.3181, 0, 0.3208], ["F", "2a", 0.3022, 0, 0.6682], ["F", "2a", 0.3076, 0, 0.0087], ["F", "2a", 0.697, 0, 0.0114], ["F", "2a", 0.699, 0, 0.6658], ["F", "2a", 0.7199, 0, 0.316], ["F", "4b", 0.0019, 0.2011, 0.8357], ["F", "4b", 0.0064, 0.2007, 0.4999], ["F", "4b", 0.0112, 0.2069, 0.1595]], "relaxed_in": "r²SCAN+U (U = 2.5 eV on Fe)", "before_relaxation": {"source": "a calculated one from the Alexandria database", "space_group": "Amm2", "cell": {"a": 9.786, "b": 6.872, "c": 6.766}, "sites": [["Fe", "2a", 0, 0, 0], ["Fe", "2b", 0.5, 0, 0.4753], ["Fe", "4c", 0.1529, 0, 0.4691], ["Fe", "4c", 0.3337, 0, 0.9735], ["O", "2a", 0, 0, 0.287], ["F", "2a", 0, 0, 0.6951], ["F", "4c", 0.3277, 0, 0.2784], ["F", "4c", 0.3278, 0, 0.6704], ["F", "4e", 0.5, 0.2013, 0.9747], ["F", "8f", 0.1739, 0.2087, 0.9794]]}}, "notes_on_the_results": {"notes": ["The crystal's relaxation began in space group Amm2 with 18 atoms in the primitive cell, and didn't keep that symmetry.", "Through their 6 F, Fe1, Fe2 and Fe6 each share edges with 2 Fe, and corners with 8 Fe (Fe–F–Fe 123 to 137°). Through their 1 O and 5 F, Fe3 to Fe5 each share edges with 2 Fe, and corners with 8 Fe (Fe–O/F–Fe 121 to 142°).", "Another structure of this formula, one from the Materials Project in space group Amm2, lies 6 meV per atom above the crystal.", "Occupations of the d shells' natural orbitals, out of 1 for each spin, with U = 2.5 eV on Fe: Fe3, majority 1.00 × 3, 0.99, 0.98 and minority 0.99, 0.12, 0.05, 0.04 × 2; Fe6, majority 1.00 × 4, 0.99 and minority 0.99, 0.10, 0.06, 0.03 × 2; Fe5, majority 1.00 × 3, 0.99 × 2 and minority 0.99, 0.11, 0.06, 0.04, 0.02; Fe4, majority 1.00 × 2, 0.99 × 3 and minority 0.25, 0.17, 0.15 × 2, 0.05. Other sites are left out.", "The electrons with a U may settle in several states, and this is the lowest that a search found in this cell. The orbitals with a U have less symmetry than the starting structure, and the atoms were free to follow.", "Whether the band gap is direct is left open, since the calculated cell, of 36 atoms, is nearly 6 copies of a smaller one, whose bands it folds together."]}, "run_times": {"relaxation_and_ground_state": ["The learned potential PET-OMat, first guess at the structure, which DFT may not use (18 atoms): 11 s on 4 vCPUs (Intel Xeon).", "r²SCAN+U single point, 54 runs: from 19 s (18 atoms, 72 k-points, light settings) to 85 s (36 atoms, 15 k-points, spin-polarised, light settings) on 4 vCPUs (Intel Xeon), summing to 40 min.", "r²SCAN+U single point, 33 runs (spin-polarised): from 8 s (36 atoms, 16 k-points, light settings) to 2.8 min (36 atoms, 98 k-points) on 16 vCPUs, summing to 21 min.", "r²SCAN+U search for the lowest filling of the orbitals, 3 runs (spin-polarised, light settings): from 2.4 min (36 atoms, 9 k-points) to 7.3 min (18 atoms, 16 k-points) on 4 vCPUs (Intel Xeon), summing to 13 min.", "r²SCAN+U single point, 7 runs (18 atoms, spin-polarised): from 47 s (72 k-points, light settings) to 1.9 min (48 k-points) on 4 vCPUs (Intel Xeon), summing to 8.7 min.", "r²SCAN+U single point, 20 runs (spin-polarised): from 21 s (18 atoms, 72 k-points, light settings) to 20 min (36 atoms, 98 k-points) on 16 vCPUs (Intel Xeon), summing to 82 min.", "r²SCAN+U single point, 3 runs (36 atoms, 98 k-points, spin-polarised): 13 to 20 min each on 32 vCPUs (Intel Xeon), summing to 47 min.", "r²SCAN+U relaxation, 3 runs (spin-polarised): from 7.9 min (18 atoms, 108 k-points, 7 steps) to 70 min (36 atoms, 48 k-points, 16 steps) on 16 vCPUs (Intel Xeon), summing to 96 min.", "r²SCAN+U relaxation, 8 runs (spin-polarised): from 24 s (18 atoms, 48 k-points, 7 steps) to 5.1 min (18 atoms, 192 k-points, 10 steps) on 16 vCPUs, summing to 15 min.", "r²SCAN+U single point, with its SCF unconverged (36 atoms, 98 k-points, spin-polarised): 17 min on 16 vCPUs (Intel Xeon).", "r²SCAN+U single point with band energies, 2 runs (36 atoms, 98 k-points, spin-polarised): 2.1 min (bands at 24 k-points) and 3.4 min (bands at 56 k-points) on 16 vCPUs (Intel Xeon).", "Together these used 92 vCPU-hours."]}}